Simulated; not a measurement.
{"formula": "In4Se3S2", "space_group": "C2/m", "property": "relaxed structure and formation energy", "method": {"name": "r²SCAN+rVV10", "program": "dft", "known_error": "On compounds with a large volume per atom in our tests, it missed measured formation enthalpies by 0.06 eV per atom and volumes by 1.7% on average. Its competing phases and elements may have used any of our builds. Put on one zero, their energies agreed within 0.13 meV per atom in nine of ten, but about one magnetic run in fifty ended in another state."}, "notes": ["A learned potential took the relaxation's first steps, and DFT finished it. No distortion of lower symmetry was looked for, except any that an order of spins or orbitals brings, so the crystal may be unstable against one.", "The hull is built from a list of measured and predicted phases of these elements, in the same method. Most of those were relaxed by a learned potential and then loosely by DFT, which in a few left the potential's cell as it was.", "The states at the Fermi level are averaged over about 0.1 eV.", "A label such as In1 counts that element's sites, in the structure's order.", "The formation energy is relative to fcc In, trigonal Se and orthorhombic S₈.", "Our list of phases has no other structure of this formula, so none was compared."], "values": {"formation_energy_eV_per_atom": -0.645, "energy_above_hull_meV_per_atom": 57, "cohesive_energy_eV_per_atom": 3.41, "band_gap_eV": 0.0, "states_at_fermi_level_per_eV_per_atom": 0.22, "unenhanced_sommerfeld_coefficient_mJ_per_K2_per_mol_of_atoms": 0.51, "density_g_per_cm3": 5.76, "volume_Å3_per_atom": 24.35, "magnetic_order": "none", "dimensions_of_bonding": 3, "is_polar": false, "nearest_neighbours_Å": {"In–S": 2.61, "In–Se": 2.77}, "neighbours": {"In1": "3 S (2 at 2.61 and 1 at 2.64 Å) and 3 Se (2 at 2.87 and 1 at 2.90 Å) [InS₃Se₃ octahedron, angles 86 to 98°]", "In2": "1 S at 2.76 Å and 5 Se (2 at 2.77, 2 at 2.86 and 1 at 2.89 Å) [InSSe₅ octahedron, angles 87 to 93°]", "Se1": "6 In (4 at 2.86 and 2 at 2.90 Å)", "Se2": "5 In (2 at 2.77, 2 at 2.87 and 1 at 2.89 Å)", "S": "4 In (2 at 2.61, 1 at 2.64 and 1 at 2.76 Å)"}, "shortest_distances_of_other_pairs_Å": {"In–In": 3.69}, "lowest_mixture_of_other_formulas": [{"formula": "InSe", "space_group": "R3m", "share_of_atoms": 0.444, "formation_energy_eV_per_atom": -0.654, "structure_is_from": "the Materials Project"}, {"formula": "In2S3", "space_group": "I4_1/amd", "share_of_atoms": 0.37, "formation_energy_eV_per_atom": -0.772, "structure_is_from": "the Materials Project"}, {"formula": "In2Se3", "space_group": "I4_1/amd", "share_of_atoms": 0.185, "formation_energy_eV_per_atom": -0.674, "structure_is_by_analogy": true}], "energy_above_that_mixture_meV_per_atom": 57}, "structure": {"cell": {"a": 13.276, "b": 3.928, "c": 9.777, "beta": 120.74}, "sites": [["In", "4i", 0.2048, 0, 0.3176], ["In", "4i", 0.3993, 0, 0.1067], ["Se", "2a", 0, 0, 0], ["Se", "4i", 0.1943, 0, 0.7908], ["S", "4i", 0.3886, 0, 0.6094]], "relaxed_in": "r²SCAN+rVV10", "before_relaxation": {"source": "a calculated one from the Alexandria database", "space_group": "C2/m", "cell": {"a": 13.574, "b": 3.97, "c": 10.013, "beta": 121.32}, "sites": [["In", "4i", 0.2064, 0, 0.3175], ["In", "4i", 0.3985, 0, 0.1049], ["Se", "2a", 0, 0, 0], ["Se", "4i", 0.1934, 0, 0.7929], ["S", "4i", 0.3857, 0, 0.6128]]}}, "notes_on_the_results": {"notes": ["Through its 3 Se and 3 S, In1 shares edges with 9 In, and corners with 4 In (In–S/Se–In 171 to 180°). Through its 5 Se and 1 S, In2 shares edges with 10 In, and corners with 5 In (In–S/Se–In 171 to 180°).", "No moments survive from a start with parallel spins.", "Its electrons could fill whole bands, but these overlap the next by at least 1.60 eV."]}, "run_times": {"relaxation_and_ground_state": ["The learned potential PET-MAD, first guess at the structure, which DFT may not use (9 atoms): 13 s on 4 vCPUs (AMD EPYC).", "r²SCAN+rVV10 single point, 2 runs (9 atoms): 12 s (144 k-points, light settings) and 15 s (48 k-points, spin-polarised) on 4 vCPUs (AMD EPYC).", "r²SCAN+rVV10 single point, 2 runs (9 atoms): 7 s (144 k-points, spin-polarised, light settings) and 10 s (432 k-points) on 16 vCPUs (AMD EPYC).", "r²SCAN+rVV10 relaxation (9 atoms, 200 k-points, 5 steps): 8 s on 16 vCPUs (AMD EPYC).", "r²SCAN+rVV10 single point with band energies (9 atoms, 200 k-points, bands at 283 k-points): 15 s on 16 vCPUs (AMD EPYC).", "Together these used 13 vCPU-minutes."]}}